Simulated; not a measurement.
{"formula": "La3YO6", "space_group": "R-3", "property": "effective masses", "method": {"name": "r²SCAN without spin–orbit coupling or phonons, as the bare bands' conductivity masses, averaged over each edge's carriers at 300 K", "program": "The DFT code and BoltzTraP2 26.3.1"}, "notes": ["A carrier's mass is the harmonic mean over directions.", "The distance to the next band is the least at one k-point, among the states within 0.1 eV of the edge.", "Coordinates of k are in the reciprocal axes of the conventional cell.", "The remaining notes are on the crystal's structure and ground state.", "The gap in r²SCAN is typically 20 to 30% too narrow, by our tests."], "caution": "Some of these results are doubtful; see the notes after them.", "structure": {"cell": {"a": 10.145, "c": 11.786}, "sites": [["La", "18f", 0.0384, 0.2661, 0.2089], ["Y", "3a", 0, 0, 0], ["Y", "3b", 0, 0, 0.5], ["O", "18f", 0.0273, 0.1845, 0.8776], ["O", "18f", 0.0304, 0.2122, 0.4057]], "relaxed_in": "r²SCAN", "starting_structure": "a calculated one from the Alexandria database"}, "values": {"electron_mass_mₑ": 0.63, "electron_masses_by_direction_mₑ": {"in the ab plane": 0.66, "along c": 0.57}, "electron_density_of_states_mass_mₑ": 0.61, "effective_density_of_conduction_states_at_300_K_per_cm3": 1.2e+19, "conduction_bottom_at": "Γ", "distance_to_the_next_conduction_band_eV": 0.54, "hole_mass_mₑ": 7.8, "hole_masses_by_direction_mₑ": {"in the ab plane": 6.2, "along c": 16}, "hole_density_of_states_mass_mₑ": 17, "effective_density_of_valence_states_at_300_K_per_cm3": 1.7e+21, "valence_top_at": "near k = (0.08, 0.32, 0.23)", "distance_to_the_next_valence_band_eV": 0.0}, "ground_state": {"method": "r²SCAN", "program": "dft", "energy_above_hull_meV_per_atom": 4, "magnetic_order": "none"}, "notes_on_the_results": {"notes": ["The valence band comes within 0.02 eV of its top at Γ too.", "The remaining notes are on the crystal's structure and ground state.", "Learned potentials relaxed some other structures of this formula and put them higher, and DFT didn't calculate them, so one may still be lower."], "on_the_method": {"known_error": "We have no test on bands as narrow as its holes', whose masses depend strongly on the functional, and whose real carriers often hop as small polarons, while in our tests the electrons' masses of 12 semiconductors were 8% off HSE06's."}}, "run_times": {"this_property": ["r²SCAN single point with band energies, 5 runs (20 atoms, 32 k-points): from 6 s (bands at 32 k-points) to 33 s (bands at 320 k-points) on 16 vCPUs (AMD EPYC), summing to 1.9 min.", "r²SCAN single point with band energies (20 atoms, 32 k-points, bands at 1 k-point): 17 s on 4 vCPUs (AMD EPYC).", "BoltzTraP2, band interpolation and Boltzmann transport (20 atoms, 10 bands, 404 irreducible k-points): 7 s on 4 vCPUs (AMD EPYC).", "Together these used 31 vCPU-minutes."]}}